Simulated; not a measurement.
{"formula": "C12H32CuF2N4O4", "space_group": "P-1", "property": "effective masses", "method": {"name": "r²SCAN+rVV10 without spin–orbit coupling or phonons, as the bare bands' conductivity masses, averaged over each edge's carriers at 300 K", "program": "The DFT code and BoltzTraP2 26.3.1"}, "notes": ["A carrier's mass is the harmonic mean over directions.", "The distance to the next band is the least at one k-point, among the states within 0.1 eV of the edge.", "A density-of-states mass is that of one band with both spins which would hold as many carriers.", "The moments are held in their order, which a real crystal may have lost at 300 K. Another order, even of nearly the same energy, can halve or double a heavy mass.", "Values are capped at 50 mₑ. A heavier mass is only rough, and the interpolation's noise can make it far too light.", "Coordinates of k are in the reciprocal axes of the conventional cell.", "The remaining notes are on the crystal's structure and ground state.", "Without a U, the gap in r²SCAN+rVV10 of a compound with moments on an open d shell can be several times too narrow.", "r²SCAN+rVV10 can choose the wrong magnetic order, or give one to a crystal that really has none."], "caution": "Some of these results are doubtful; see the notes after them.", "structure": {"cell": {"a": 7.008, "b": 7.029, "c": 9.853, "alpha": 108.34, "beta": 93.48, "gamma": 112.21}, "sites": [["N", "2i", 0.0913, 0.8935, 0.1487], ["N", "2i", 0.1383, 0.8462, 0.8586], ["H", "2i", 0.0352, 0.2501, 0.8597], ["H", "2i", 0.0572, 0.2044, 0.482], ["H", "2i", 0.1385, 0.663, 0.6452], ["H", "2i", 0.1463, 0.0264, 0.6541], ["H", "2i", 0.1712, 0.7334, 0.8894], ["H", "2i", 0.1419, 0.5698, 0.2592], ["H", "2i", 0.202, 0.9506, 0.367], ["H", "2i", 0.2105, 0.848, 0.12], ["H", "2i", 0.232, 0.5705, 0.4307], ["H", "2i", 0.2819, 0.9721, 0.8684], ["H", "2i", 0.2969, 0.3196, 0.1367], ["H", "2i", 0.3673, 0.4453, 0.7645], ["H", "2i", 0.3874, 0.6698, 0.0186], ["H", "2i", 0.4369, 0.3291, 0.4392], ["H", "2i", 0.4864, 0.1834, 0.273], ["H", "2i", 0.486, 0.7299, 0.1826], ["Cu", "1a", 0, 0, 0], ["C", "2i", 0.0021, 0.1168, 0.3638], ["C", "2i", 0.0338, 0.7278, 0.7024], ["C", "2i", 0.1682, 0.0425, 0.3042], ["C", "2i", 0.172, 0.4681, 0.3145], ["C", "2i", 0.3419, 0.3997, 0.2573], ["C", "2i", 0.3727, 0.2405, 0.3222], ["O", "2i", 0.4685, 0.4053, 0.7063], ["O", "2i", 0.4633, 0.7956, 0.1119], ["F", "2i", 0.2282, 0.4964, 0.8687]], "relaxed_in": "r²SCAN+rVV10", "starting_structure": "a measured one from the Crystallography Open Database"}, "values": {"electron_mass_mₑ": 46, "electron_masses_by_direction_mₑ": {"along [011]": 17, "at 14° from [1−11]": "over 50", "at 12° from the normal to the bc plane": "over 50"}, "electron_density_of_states_mass_mₑ": 13, "effective_density_of_conduction_states_at_300_K_per_cm3": 1.1e+21, "conduction_bottom_at": "zone-boundary point k = (0, 0.5, −0.5)", "distance_to_the_next_conduction_band_of_its_spin_eV": 2.5, "distance_to_the_conduction_bottom_of_the_other_spin_eV": 2.49, "hole_mass_mₑ": 36, "hole_masses_by_direction_mₑ": {"at 8° from [011]": 16, "at 13° from [01−1]": "over 50", "at 6° from the normal to the bc plane": "over 50"}, "hole_density_of_states_mass_mₑ": 9.7, "effective_density_of_valence_states_at_300_K_per_cm3": 7.6e+20, "valence_top_at": "zone-boundary point k = (0, 0, 0.5)", "distance_to_the_next_valence_band_of_its_spin_eV": 1.48, "distance_to_the_valence_top_of_the_other_spin_eV": 1.33}, "ground_state": {"method": "r²SCAN+rVV10", "program": "dft", "energy_above_hull_meV_per_atom": 94, "magnetic_order": "ferromagnetic", "kind_of_order_is_decided_in_this_method": false}, "notes_on_the_results": {"notes": ["Electrons, whose edge lies at the zone-boundary point k = (0, 0.5, −0.5): 16.6 mₑ along [011], 230 at 14° from [1−11] and 1400 at 12° from the normal to the bc plane, with a harmonic mean of 46.1. Their density-of-states mass, that of one band with both spins which would hold as many carriers as all their valleys do, is 12.7 mₑ. At the edge's own wavevector, the next band of its spin lies 3.04 eV higher. Among the states within 0.1 eV of the edge, that vertical distance falls to about 2.50 eV. The other spin's edge lies about 2.49 eV higher.", "Holes, whose edge lies at the zone-boundary point k = (0, 0, 0.5): 15.5 mₑ at 8° from [011], 60 at 13° from [01−1] and 560 at 6° from the normal to the bc plane, with a harmonic mean of 36.3. Their density-of-states mass, that of one band with both spins which would hold as many carriers as all their valleys do, is 9.71 mₑ. At the edge's own wavevector, the next band of its spin lies 1.58 eV lower. Among the states within 0.1 eV of the edge, that vertical distance falls to about 1.48 eV. The other spin's edge lies about 1.33 eV lower.", "The gap of these bands, 1.58 eV, is well under HSE06's, 3.58, but HSE06 can overstate the gaps of such compounds, so either may be the nearer.", "The remaining notes are on the crystal's structure and ground state.", "The magnetic order is undecided, since the lowest states are too close to rank with confidence. The spins lie 7.0 Å or more apart and hardly couple, so they would be paramagnetic at all but the lowest temperatures."], "on_the_method": {"known_error": "We have no test on magnets or on crystals of molecules or on bands as narrow as its electrons' and holes', whose masses depend strongly on the functional, and whose real carriers often hop as small polarons."}}, "run_times": {"this_property": ["r²SCAN+rVV10 single point with band energies, 5 runs (55 atoms, 112 k-points, spin-polarised): from 60 s (bands at 47 k-points) to 4.0 min (bands at 320 k-points) on 16 vCPUs (Intel Xeon), summing to 9.6 min.", "BoltzTraP2, band interpolation and Boltzmann transport (55 atoms, 2 bands, 81 irreducible k-points): 2 s on 4 vCPUs (AMD EPYC).", "Together these used 2.6 vCPU-hours."]}}